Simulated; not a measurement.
{"formula": "La2RuIr3Si4", "space_group": "P-4m2", "property": "relaxed structure and formation energy", "method": {"name": "r²SCAN", "program": "our DFT code", "known_error": "On alloys and other crystals with few anions or none in our tests, it missed measured formation enthalpies by 0.05 eV per atom and volumes by 1.5% on average. Its competing phases and elements may have used one too. Put on one zero, their energies agreed within 0.13 meV per atom in nine of ten, but about one magnetic run in fifty ended in another state."}, "notes": ["A learned potential took the relaxation's first steps, and DFT finished it. No distortion of lower symmetry was looked for, except any that an order of spins or orbitals brings, so the crystal may be unstable against one.", "The values with spin–orbit coupling rest on a further run, with no atom moved. All the others leave it out. In our tests on six compounds, our DFT code and VASP differed by 0.01 eV per atom on average in the coupling's effect on the formation energy.", "The hull is built from a list of measured and predicted phases of these elements, in the same method. Most of those were relaxed by a learned potential and then loosely by DFT, which in a few left the potential's cell as it was.", "In our tests the cohesive energies of 22 transition metals missed by 0.4 eV per atom on average, and a compound carries its elements' errors in proportion.", "The states at the Fermi level are averaged over about 0.1 eV.", "A label such as Ir1 counts that element's sites, in the structure's order.", "The formation energy is relative to double hcp La, hcp Ru, fcc Ir and diamond Si.", "Our list of phases has no other structure of this formula, so none was compared."], "structure": {"cell": {"a": 4.155, "c": 10.242}, "sites": [["La", "2g", 0, 0.5, 0.2473], ["Ru", "1a", 0, 0, 0], ["Ir", "1b", 0.5, 0.5, 0], ["Ir", "1c", 0.5, 0.5, 0.5], ["Ir", "1d", 0, 0, 0.5], ["Si", "2g", 0, 0.5, 0.6211], ["Si", "2g", 0, 0.5, 0.8852]], "relaxed_in": "r²SCAN", "before_relaxation": {"source": "a guess, made by putting other elements into another crystal's structure, and relaxing or resizing it with learned potentials", "space_group": "P-4m2", "cell": {"a": 4.144, "c": 10.347}, "sites": [["La", "2g", 0, 0.5, 0.2471], ["Ru", "1a", 0, 0, 0], ["Ir", "1b", 0.5, 0.5, 0], ["Ir", "1c", 0.5, 0.5, 0.5], ["Ir", "1d", 0, 0, 0.5], ["Si", "2g", 0, 0.5, 0.6183], ["Si", "2g", 0, 0.5, 0.8876]]}}, "values": {"formation_energy_eV_per_atom": -1.095, "energy_above_hull_meV_per_atom": 0, "cohesive_energy_eV_per_atom": 6.51, "band_gap_eV": 0.0, "states_at_fermi_level_per_eV_per_atom": 0.29, "unenhanced_sommerfeld_coefficient_mJ_per_K2_per_mol_of_atoms": 0.68, "density_g_per_cm3": 10.03, "volume_Å3_per_atom": 17.68, "magnetic_order": "none", "formation_energy_with_spin_orbit_eV_per_atom": -1.084, "band_gap_with_spin_orbit_eV": 0.0, "states_at_fermi_level_with_spin_orbit_per_eV_per_atom": 0.3, "dimensions_of_bonding": 3, "is_polar": false, "nearest_neighbours_Å": {"Ir–Si": 2.39, "Ru–Si": 2.39, "La–Si": 3.23}, "neighbours": {"La": "8 Si (4 at 3.23 and 4 at 3.24 Å), 2 Ru at 3.28 Å and 6 Ir (2 at 3.28 and 4 at 3.32 Å) [1 more Si at 3.71 Å]", "Ru": "4 Si at 2.39 Å, 4 Ir at 2.94 Å and 4 La at 3.28 Å", "Ir1": "4 Si at 2.39 Å, 4 Ru at 2.94 Å and 4 La at 3.28 Å", "Ir2 and Ir3": "4 Si at 2.42 Å, 4 Ir at 2.94 Å and 4 La at 3.32 Å", "Si1": "4 Ir at 2.42 Å, 1 Si at 2.70 Å and 4 La at 3.23 Å [1 more La at 3.83 Å]", "Si2": "2 Ru at 2.39 Å, 2 Ir at 2.39 Å, 1 Si at 2.70 Å and 4 La at 3.24 Å [1 more La at 3.71 Å]"}, "lowest_mixture_of_other_formulas": [{"formula": "LaIr2Si2", "space_group": "I4/mmm", "share_of_atoms": 0.5, "formation_energy_eV_per_atom": -1.125, "structure_is_from": "the Materials Project"}, {"formula": "LaRuIrSi2", "space_group": "I-4m2", "share_of_atoms": 0.5, "formation_energy_eV_per_atom": -1.065, "structure_is_from": "OQMD"}], "energy_above_that_mixture_meV_per_atom": 0}, "notes_on_the_results": {"notes": ["The relaxed crystal is itself among the listed phases, one built by analogy with a form of Nd₂RuRh₃Si₄.", "No lower state came from starting with parallel spins."]}, "run_times": {"relaxation_and_ground_state": ["The learned potential PET-MAD, first guess at the structure, which DFT may not use (10 atoms): 15 s on 4 vCPUs (AMD EPYC).", "Our DFT code, r²SCAN single point, 5 runs (10 atoms): from 11 s (196 k-points, light settings) to 17 s (486 k-points) on 4 vCPUs (AMD EPYC), summing to 75 s.", "Our DFT code, r²SCAN relaxation (10 atoms, 256 k-points, 6 steps): 13 s on 16 vCPUs (AMD EPYC).", "Our DFT code, r²SCAN single point with band energies (10 atoms, 256 k-points, bands at 126 k-points): 15 s on 16 vCPUs (AMD EPYC).", "Our DFT code, r²SCAN single point with density of states (10 atoms, 147 k-points, 1,176-point k-mesh for the density of states): 28 s on 4 vCPUs (AMD EPYC).", "Our DFT code, r²SCAN+SOC single point with density of states (10 atoms, 147 k-points, 1,176-point k-mesh for the density of states): 45 s on 16 vCPUs (AMD EPYC).", "Together these used 27 vCPU-minutes."]}}